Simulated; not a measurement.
{"series": "exchange with a surface group, as the reaction changes (crystal: Ge; face: (110); cover of the other sites: H; at a surface Ge atom)", "what_changes": "the reaction", "about": "These values are gathered from the members' own records, and the series may have further members that aren't given here. A pair of members is compared in the methods that have both. The methods disagree on it if two put it in opposite orders, each by more than any stated margin, and it's otherwise too close to tell if one is within that margin. Signs are counted likewise. A percentage is null where the mean size is within the margin. Agreement between methods doesn't show that they're right.", "quantities": [{"quantity": "the barrier from the lowest earlier minimum on the surface to the saddle, in eV", "methods_and_checks": [{"for": ["AsH₃(g) + H* → AsH₂* + H₂(g)", "BCl₃(g) + H* → BCl₂* + HCl(g)", "Ga(CH₃)₃(g) + H* → Ga(CH₃)₂* + CH₄(g)", "GaCl₃(g) + H* → GaCl₂* + HCl(g)", "GeCl₄(g) + H* → GeCl₃* + HCl(g)", "GeH₃SiH₃(g) + H* → GeH₃* + SiH₄(g)", "GeH₃SiH₃(g) + H* → SiH₃* + GeH₄(g)", "GeH₄(g) + H* → GeH₃* + H₂(g)", "Ge₂H₆(g) + H* → GeH₃* + GeH₄(g)", "PH₃(g) + H* → PH₂* + H₂(g)", "SiHCl₃(g) + H* → SiHCl₂* + HCl(g)", "SiH₂Cl₂(g) + H* → SiHCl₂* + H₂(g)", "SiH₂Cl₂(g) + H* → SiH₂Cl* + HCl(g)", "SiH₃CH₃(g) + H* → SiH₂CH₃* + H₂(g)", "SiH₄(g) + H* → SiH₃* + H₂(g)", "Si₂Cl₆(g) + H* → SiCl₃* + SiHCl₃(g)", "Si₂H₆(g) + H* → SiH₃* + SiH₄(g)", "Si₂H₆(g) + H* → Si₂H₅* + H₂(g)", "Si₃H₈(g) + H* → SiH₃* + Si₂H₆(g)", "Si₃H₈(g) + H* → Si₂H₅* + SiH₄(g)", "SnCl₄(g) + H* → SnCl₃* + HCl(g)", "SnH₄(g) + H* → SnH₃* + H₂(g)"], "about": "Plane-wave PAW DFT on slabs in the DFT code, with no zero-point terms. A learned potential proposed the structures, r²SCAN+rVV10 converged them, and any other method is a single point on those. This sort of step hasn't been checked against measurements. Where 17 of our saddles' energies from the gas were set against experiments, mostly for small molecules on silicon and metals, r²SCAN+rVV10 was off by 0.38 eV on average (70% of their mean size), and too low in 16. On the same structures the error was 0.30 eV (55%) in rev-vdW-DF2, 0.28 eV (51%) in RPBE. RPBE has no dispersion term, so can put a state that dispersion binds, as it does a large adsorbed molecule, far too high. The methods' agreement is therefore also counted without it. A value “on a cluster” is a hybrid's on the slab, corrected to the named method on a cluster that is cut from it, and so isn't independent of that hybrid's."}, {"for": ["BH₃(g) + H* → BH₂* + H₂(g)", "Si(SiH₃)₄(g) + H* → Si(SiH₃)₃* + SiH₄(g)", "SiCl₄(g) + H* → SiCl₃* + HCl(g)"], "about": "Plane-wave PAW DFT on slabs in the DFT code, with no zero-point terms. A learned potential proposed the structures, r²SCAN+rVV10 converged them, and any other method is a single point on those. This sort of step hasn't been checked against measurements. Where 17 of our saddles' energies from the gas were set against experiments, mostly for small molecules on silicon and metals, r²SCAN+rVV10 was off by 0.38 eV on average (70% of their mean size), and too low in 16. On the same structures the error was 0.30 eV (55%) in rev-vdW-DF2, 0.28 eV (51%) in RPBE. RPBE has no dispersion term, so can put a state that dispersion binds, as it does a large adsorbed molecule, far too high. The methods' agreement is therefore also counted without it."}], "members": [{"member": "AsH₃(g) + H* → AsH₂* + H₂(g)", "r²SCAN+rVV10": 1.88, "CCSD(T) on a cluster": 2.26, "HSE06-D3(BJ)": 1.92, "rev-vdW-DF2": 1.67, "RPBE": 1.87, "ωB97M-V": 2.33}, {"member": "BCl₃(g) + H* → BCl₂* + HCl(g)", "r²SCAN+rVV10": 1.69, "CCSD(T) on a cluster": 1.99, "HSE06-D3(BJ)": 1.7, "rev-vdW-DF2": 1.6, "RPBE": 1.94, "ωB97M-V": 2.03}, {"member": "BH₃(g) + H* → BH₂* + H₂(g)", "note": "No path was found."}, {"member": "Ga(CH₃)₃(g) + H* → Ga(CH₃)₂* + CH₄(g)", "r²SCAN+rVV10": 1.03, "CCSD(T) on a cluster": 1.31, "HSE06-D3(BJ)": 1.1, "rev-vdW-DF2": 0.99, "RPBE": 1.16, "ωB97M-V": 1.37}, {"member": "GaCl₃(g) + H* → GaCl₂* + HCl(g)", "r²SCAN+rVV10": 1.37, "CCSD(T) on a cluster": 1.58, "HSE06-D3(BJ)": 1.37, "rev-vdW-DF2": 1.3, "RPBE": 1.38, "ωB97M-V": 1.62}, {"member": "GeCl₄(g) + H* → GeCl₃* + HCl(g)", "r²SCAN+rVV10": 2.14, "HSE06-D3(BJ)": 2.25, "rev-vdW-DF2": 1.87, "RPBE": 2.42, "ωB97M-V on a cluster": 2.64}, {"member": "GeH₃SiH₃(g) + H* → GeH₃* + SiH₄(g)", "r²SCAN+rVV10": 1.46, "CCSD(T) on a cluster": 1.59, "HSE06-D3(BJ)": 1.5, "rev-vdW-DF2": 1.36, "RPBE": 1.41, "ωB97M-V": 1.55}, {"member": "GeH₃SiH₃(g) + H* → SiH₃* + GeH₄(g)", "r²SCAN+rVV10": 2.19, "CCSD(T) on a cluster": 2.58, "HSE06-D3(BJ)": 2.19, "rev-vdW-DF2": 2.0, "RPBE": 2.23, "ωB97M-V": 2.63}, {"member": "GeH₄(g) + H* → GeH₃* + H₂(g)", "note": "Only a part of the step has a saddle."}, {"member": "Ge₂H₆(g) + H* → GeH₃* + GeH₄(g)", "r²SCAN+rVV10": 1.51, "CCSD(T) on a cluster": 1.67, "HSE06-D3(BJ)": 1.56, "rev-vdW-DF2": 1.35, "RPBE": 1.4, "ωB97M-V": 1.66}, {"member": "PH₃(g) + H* → PH₂* + H₂(g)", "r²SCAN+rVV10": 2.1, "CCSD(T) on a cluster": 2.52, "HSE06-D3(BJ)": 2.13, "rev-vdW-DF2": 1.94, "RPBE": 2.22, "ωB97M-V": 2.56}, {"member": "Si(SiH₃)₄(g) + H* → Si(SiH₃)₃* + SiH₄(g)", "note": "No path was found."}, {"member": "SiCl₄(g) + H* → SiCl₃* + HCl(g)", "note": "No path was found."}, {"member": "SiHCl₃(g) + H* → SiHCl₂* + HCl(g)", "r²SCAN+rVV10": 2.2, "CCSD(T) on a cluster": 2.55, "HSE06-D3(BJ)": 2.18, "rev-vdW-DF2": 2.04, "RPBE": 2.48, "ωB97M-V": 2.55}, {"member": "SiH₂Cl₂(g) + H* → SiHCl₂* + H₂(g)", "r²SCAN+rVV10": 2.12, "CCSD(T) on a cluster": 2.52, "HSE06-D3(BJ)": 2.11, "rev-vdW-DF2": 2.05, "RPBE": 2.35, "ωB97M-V": 2.51}, {"member": "SiH₂Cl₂(g) + H* → SiH₂Cl* + HCl(g)", "r²SCAN+rVV10": 2.13, "CCSD(T) on a cluster": 2.48, "HSE06-D3(BJ)": 2.12, "rev-vdW-DF2": 2.0, "RPBE": 2.36, "ωB97M-V": 2.48}, {"member": "SiH₃CH₃(g) + H* → SiH₂CH₃* + H₂(g)", "r²SCAN+rVV10": 2.22, "CCSD(T) on a cluster": 2.57, "HSE06-D3(BJ)": 2.22, "rev-vdW-DF2": 2.13, "RPBE": 2.37, "ωB97M-V": 2.56}, {"member": "SiH₄(g) + H* → SiH₃* + H₂(g)", "note": "Its own record lists a doubt.", "r²SCAN+rVV10": 2.33, "CCSD(T) on a cluster": 2.54, "HSE06-D3(BJ)": 2.37, "rev-vdW-DF2": 2.22, "RPBE": 2.26, "ωB97M-V": 2.48}, {"member": "Si₂Cl₆(g) + H* → SiCl₃* + SiHCl₃(g)", "r²SCAN+rVV10": 2.42, "HSE06-D3(BJ)": 2.34, "rev-vdW-DF2": 2.13, "RPBE": 3.04, "ωB97M-V on a cluster": 2.5}, {"member": "Si₂H₆(g) + H* → SiH₃* + SiH₄(g)", "r²SCAN+rVV10": 1.73, "CCSD(T) on a cluster": 2.0, "HSE06-D3(BJ)": 1.74, "rev-vdW-DF2": 1.64, "RPBE": 1.71, "ωB97M-V": 1.93}, {"member": "Si₂H₆(g) + H* → Si₂H₅* + H₂(g)", "r²SCAN+rVV10": 2.1, "CCSD(T) on a cluster": 2.27, "HSE06-D3(BJ)": 2.13, "rev-vdW-DF2": 2.02, "RPBE": 2.08, "ωB97M-V": 2.2}, {"member": "Si₃H₈(g) + H* → SiH₃* + Si₂H₆(g)", "note": "Its own record lists a doubt.", "r²SCAN+rVV10": 2.15, "CCSD(T) on a cluster": 2.5, "HSE06-D3(BJ)": 2.16, "rev-vdW-DF2": 1.98, "RPBE": 2.24, "ωB97M-V": 2.51}, {"member": "Si₃H₈(g) + H* → Si₂H₅* + SiH₄(g)", "r²SCAN+rVV10": 1.76, "CCSD(T) on a cluster": 1.83, "HSE06-D3(BJ)": 1.68, "rev-vdW-DF2": 1.61, "RPBE": 1.76, "ωB97M-V": 1.7}, {"member": "SnCl₄(g) + H* → SnCl₃* + HCl(g)", "r²SCAN+rVV10": 1.49, "HSE06-D3(BJ)": 1.54, "rev-vdW-DF2": 1.36, "RPBE": 1.86, "ωB97M-V on a cluster": 1.89}, {"member": "SnH₄(g) + H* → SnH₃* + H₂(g)", "note": "Its own record lists a doubt.", "r²SCAN+rVV10": 1.74, "CCSD(T) on a cluster": 2.19, "HSE06-D3(BJ)": 1.79, "rev-vdW-DF2": 1.51, "RPBE": 1.8, "ωB97M-V": 2.35}], "agreement": {"margin": 0.03, "all methods but CCSD(T) on a cluster and RPBE and ωB97M-V on a cluster": {"on_each_member's_sign": {"agree": 21, "disagree": 0}, "on_each_pair's_order": {"agree": 157, "disagree": 29, "too_close_to_tell": 24}}, "all methods": {"on_each_member's_sign": {"agree": 21, "disagree": 0}, "on_each_pair's_order": {"agree": 146, "disagree": 42, "too_close_to_tell": 22}}, "HSE06-D3(BJ) against r²SCAN+rVV10": {"on_each_member's_sign": {"agree": 21, "disagree": 0}, "on_each_pair's_order": {"agree": 182, "disagree": 2, "too_close_to_tell": 26}, "mean_difference": 0.0162, "mean_absolute_difference_as_percent_of_the_mean_size": 1.9, "mean_absolute_difference_in_changes_between_members_as_percent_of_their_mean_size": 11.7}, "rev-vdW-DF2 against r²SCAN+rVV10": {"on_each_member's_sign": {"agree": 21, "disagree": 0}, "on_each_pair's_order": {"agree": 176, "disagree": 6, "too_close_to_tell": 28}, "mean_difference": -0.142, "mean_absolute_difference_as_percent_of_the_mean_size": 7.5, "mean_absolute_difference_in_changes_between_members_as_percent_of_their_mean_size": 18.5}, "ωB97M-V against r²SCAN+rVV10": {"on_each_member's_sign": {"agree": 18, "disagree": 0}, "on_each_pair's_order": {"agree": 123, "disagree": 10, "too_close_to_tell": 20}, "mean_difference": 0.295, "mean_absolute_difference_as_percent_of_the_mean_size": 16.1, "mean_absolute_difference_in_changes_between_members_as_percent_of_their_mean_size": 45.9}, "RPBE against r²SCAN+rVV10": {"on_each_member's_sign": {"agree": 21, "disagree": 0}, "on_each_pair's_order": {"agree": 164, "disagree": 16, "too_close_to_tell": 30}, "mean_difference": 0.123, "mean_absolute_difference_as_percent_of_the_mean_size": 7.9, "mean_absolute_difference_in_changes_between_members_as_percent_of_their_mean_size": 46.7}, "CCSD(T) on a cluster against r²SCAN+rVV10": {"on_each_member's_sign": {"agree": 18, "disagree": 0}, "on_each_pair's_order": {"agree": 127, "disagree": 2, "too_close_to_tell": 24}, "mean_difference": 0.291, "mean_absolute_difference_as_percent_of_the_mean_size": 15.5, "mean_absolute_difference_in_changes_between_members_as_percent_of_their_mean_size": 31.5}, "ωB97M-V on a cluster against r²SCAN+rVV10": {"on_each_member's_sign": {"agree": 3, "disagree": 0}, "on_each_pair's_order": {"agree": 2, "disagree": 1}, "mean_difference": 0.327, "mean_absolute_difference_as_percent_of_the_mean_size": 16.2, "mean_absolute_difference_in_changes_between_members_as_percent_of_their_mean_size": 45.2}}}, {"quantity": "the largest rise on the whole way from the reactants to the products, any desorption included, in eV", "methods_and_checks": [{"for": ["AsH₃(g) + H* → AsH₂* + H₂(g)", "BCl₃(g) + H* → BCl₂* + HCl(g)", "Ga(CH₃)₃(g) + H* → Ga(CH₃)₂* + CH₄(g)", "GaCl₃(g) + H* → GaCl₂* + HCl(g)", "GeCl₄(g) + H* → GeCl₃* + HCl(g)", "GeH₃SiH₃(g) + H* → GeH₃* + SiH₄(g)", "GeH₃SiH₃(g) + H* → SiH₃* + GeH₄(g)", "GeH₄(g) + H* → GeH₃* + H₂(g)", "Ge₂H₆(g) + H* → GeH₃* + GeH₄(g)", "PH₃(g) + H* → PH₂* + H₂(g)", "SiHCl₃(g) + H* → SiHCl₂* + HCl(g)", "SiH₂Cl₂(g) + H* → SiHCl₂* + H₂(g)", "SiH₂Cl₂(g) + H* → SiH₂Cl* + HCl(g)", "SiH₃CH₃(g) + H* → SiH₂CH₃* + H₂(g)", "SiH₄(g) + H* → SiH₃* + H₂(g)", "Si₂Cl₆(g) + H* → SiCl₃* + SiHCl₃(g)", "Si₂H₆(g) + H* → SiH₃* + SiH₄(g)", "Si₂H₆(g) + H* → Si₂H₅* + H₂(g)", "Si₃H₈(g) + H* → SiH₃* + Si₂H₆(g)", "Si₃H₈(g) + H* → Si₂H₅* + SiH₄(g)", "SnCl₄(g) + H* → SnCl₃* + HCl(g)", "SnH₄(g) + H* → SnH₃* + H₂(g)"], "about": "Plane-wave PAW DFT on slabs in the DFT code, with no zero-point terms. A learned potential proposed the structures, r²SCAN+rVV10 converged them, and any other method is a single point on those. This sort of step hasn't been checked against measurements. Where 17 of our saddles' energies from the gas were set against experiments, mostly for small molecules on silicon and metals, r²SCAN+rVV10 was off by 0.38 eV on average (70% of their mean size), and too low in 16. On the same structures the error was 0.30 eV (55%) in rev-vdW-DF2, 0.28 eV (51%) in RPBE. RPBE has no dispersion term, so can put a state that dispersion binds, as it does a large adsorbed molecule, far too high. The methods' agreement is therefore also counted without it. A value “on a cluster” is a hybrid's on the slab, corrected to the named method on a cluster that is cut from it, and so isn't independent of that hybrid's."}, {"for": ["BH₃(g) + H* → BH₂* + H₂(g)", "Si(SiH₃)₄(g) + H* → Si(SiH₃)₃* + SiH₄(g)", "SiCl₄(g) + H* → SiCl₃* + HCl(g)"], "about": "Plane-wave PAW DFT on slabs in the DFT code, with no zero-point terms. A learned potential proposed the structures, r²SCAN+rVV10 converged them, and any other method is a single point on those. This sort of step hasn't been checked against measurements. Where 17 of our saddles' energies from the gas were set against experiments, mostly for small molecules on silicon and metals, r²SCAN+rVV10 was off by 0.38 eV on average (70% of their mean size), and too low in 16. On the same structures the error was 0.30 eV (55%) in rev-vdW-DF2, 0.28 eV (51%) in RPBE. RPBE has no dispersion term, so can put a state that dispersion binds, as it does a large adsorbed molecule, far too high. The methods' agreement is therefore also counted without it."}], "members": [{"member": "AsH₃(g) + H* → AsH₂* + H₂(g)", "r²SCAN+rVV10": 1.88, "CCSD(T) on a cluster": 2.26, "HSE06-D3(BJ)": 1.92, "rev-vdW-DF2": 1.67, "RPBE": 1.95, "ωB97M-V": 2.33}, {"member": "BCl₃(g) + H* → BCl₂* + HCl(g)", "r²SCAN+rVV10": 1.69, "CCSD(T) on a cluster": 1.99, "HSE06-D3(BJ)": 1.7, "rev-vdW-DF2": 1.6, "RPBE": 2.09, "ωB97M-V": 2.03}, {"member": "BH₃(g) + H* → BH₂* + H₂(g)", "note": "No path was found."}, {"member": "Ga(CH₃)₃(g) + H* → Ga(CH₃)₂* + CH₄(g)", "r²SCAN+rVV10": 1.03, "CCSD(T) on a cluster": 1.31, "HSE06-D3(BJ)": 1.1, "rev-vdW-DF2": 0.99, "RPBE": 1.39, "ωB97M-V": 1.37}, {"member": "GaCl₃(g) + H* → GaCl₂* + HCl(g)", "r²SCAN+rVV10": 1.37, "CCSD(T) on a cluster": 1.58, "HSE06-D3(BJ)": 1.37, "rev-vdW-DF2": 1.3, "RPBE": 1.43, "ωB97M-V": 1.62}, {"member": "GeCl₄(g) + H* → GeCl₃* + HCl(g)", "r²SCAN+rVV10": 2.14, "HSE06-D3(BJ)": 2.25, "rev-vdW-DF2": 1.87, "RPBE": 2.6, "ωB97M-V on a cluster": 2.64}, {"member": "GeH₃SiH₃(g) + H* → GeH₃* + SiH₄(g)", "r²SCAN+rVV10": 1.46, "CCSD(T) on a cluster": 1.59, "HSE06-D3(BJ)": 1.5, "rev-vdW-DF2": 1.36, "RPBE": 1.58, "ωB97M-V": 1.55}, {"member": "GeH₃SiH₃(g) + H* → SiH₃* + GeH₄(g)", "r²SCAN+rVV10": 2.19, "CCSD(T) on a cluster": 2.58, "HSE06-D3(BJ)": 2.19, "rev-vdW-DF2": 2.0, "RPBE": 2.38, "ωB97M-V": 2.63}, {"member": "GeH₄(g) + H* → GeH₃* + H₂(g)", "note": "Its own record lists a doubt. One of its bonds parts where no saddle was located, so its value may be too low.", "r²SCAN+rVV10": 2.06, "CCSD(T) on a cluster": 2.21, "HSE06-D3(BJ)": 2.14, "rev-vdW-DF2": 1.92, "RPBE": 2.08, "ωB97M-V": 2.24}, {"member": "Ge₂H₆(g) + H* → GeH₃* + GeH₄(g)", "r²SCAN+rVV10": 1.51, "CCSD(T) on a cluster": 1.67, "HSE06-D3(BJ)": 1.56, "rev-vdW-DF2": 1.35, "RPBE": 1.56, "ωB97M-V": 1.66}, {"member": "PH₃(g) + H* → PH₂* + H₂(g)", "r²SCAN+rVV10": 2.1, "CCSD(T) on a cluster": 2.52, "HSE06-D3(BJ)": 2.13, "rev-vdW-DF2": 1.94, "RPBE": 2.29, "ωB97M-V": 2.56}, {"member": "Si(SiH₃)₄(g) + H* → Si(SiH₃)₃* + SiH₄(g)", "note": "No path was found."}, {"member": "SiCl₄(g) + H* → SiCl₃* + HCl(g)", "note": "No path was found."}, {"member": "SiHCl₃(g) + H* → SiHCl₂* + HCl(g)", "r²SCAN+rVV10": 2.2, "CCSD(T) on a cluster": 2.55, "HSE06-D3(BJ)": 2.18, "rev-vdW-DF2": 2.04, "RPBE": 2.63, "ωB97M-V": 2.55}, {"member": "SiH₂Cl₂(g) + H* → SiHCl₂* + H₂(g)", "r²SCAN+rVV10": 2.12, "CCSD(T) on a cluster": 2.52, "HSE06-D3(BJ)": 2.11, "rev-vdW-DF2": 2.05, "RPBE": 2.48, "ωB97M-V": 2.51}, {"member": "SiH₂Cl₂(g) + H* → SiH₂Cl* + HCl(g)", "r²SCAN+rVV10": 2.13, "CCSD(T) on a cluster": 2.48, "HSE06-D3(BJ)": 2.12, "rev-vdW-DF2": 2.0, "RPBE": 2.5, "ωB97M-V": 2.48}, {"member": "SiH₃CH₃(g) + H* → SiH₂CH₃* + H₂(g)", "r²SCAN+rVV10": 2.22, "CCSD(T) on a cluster": 2.57, "HSE06-D3(BJ)": 2.22, "rev-vdW-DF2": 2.13, "RPBE": 2.48, "ωB97M-V": 2.56}, {"member": "SiH₄(g) + H* → SiH₃* + H₂(g)", "note": "Its own record lists a doubt.", "r²SCAN+rVV10": 2.33, "CCSD(T) on a cluster": 2.54, "HSE06-D3(BJ)": 2.37, "rev-vdW-DF2": 2.22, "RPBE": 2.33, "ωB97M-V": 2.48}, {"member": "Si₂Cl₆(g) + H* → SiCl₃* + SiHCl₃(g)", "r²SCAN+rVV10": 2.42, "HSE06-D3(BJ)": 2.34, "rev-vdW-DF2": 2.13, "RPBE": 3.25, "ωB97M-V on a cluster": 2.5}, {"member": "Si₂H₆(g) + H* → SiH₃* + SiH₄(g)", "r²SCAN+rVV10": 1.73, "CCSD(T) on a cluster": 2.0, "HSE06-D3(BJ)": 1.74, "rev-vdW-DF2": 1.64, "RPBE": 1.86, "ωB97M-V": 1.93}, {"member": "Si₂H₆(g) + H* → Si₂H₅* + H₂(g)", "r²SCAN+rVV10": 2.1, "CCSD(T) on a cluster": 2.27, "HSE06-D3(BJ)": 2.13, "rev-vdW-DF2": 2.02, "RPBE": 2.21, "ωB97M-V": 2.2}, {"member": "Si₃H₈(g) + H* → SiH₃* + Si₂H₆(g)", "note": "Its own record lists a doubt.", "r²SCAN+rVV10": 2.15, "CCSD(T) on a cluster": 2.5, "HSE06-D3(BJ)": 2.16, "rev-vdW-DF2": 1.98, "RPBE": 2.48, "ωB97M-V": 2.51}, {"member": "Si₃H₈(g) + H* → Si₂H₅* + SiH₄(g)", "r²SCAN+rVV10": 1.76, "CCSD(T) on a cluster": 1.83, "HSE06-D3(BJ)": 1.68, "rev-vdW-DF2": 1.61, "RPBE": 1.99, "ωB97M-V": 1.7}, {"member": "SnCl₄(g) + H* → SnCl₃* + HCl(g)", "r²SCAN+rVV10": 1.49, "HSE06-D3(BJ)": 1.54, "rev-vdW-DF2": 1.36, "RPBE": 2.06, "ωB97M-V on a cluster": 1.89}, {"member": "SnH₄(g) + H* → SnH₃* + H₂(g)", "note": "Its own record lists a doubt.", "r²SCAN+rVV10": 1.74, "CCSD(T) on a cluster": 2.19, "HSE06-D3(BJ)": 1.79, "rev-vdW-DF2": 1.51, "RPBE": 1.89, "ωB97M-V": 2.35}], "agreement": {"margin": 0.03, "all methods but CCSD(T) on a cluster and RPBE and ωB97M-V on a cluster": {"on_each_member's_sign": {"agree": 22, "disagree": 0}, "on_each_pair's_order": {"agree": 170, "disagree": 33, "too_close_to_tell": 28}}, "all methods": {"on_each_member's_sign": {"agree": 22, "disagree": 0}, "on_each_pair's_order": {"agree": 156, "disagree": 49, "too_close_to_tell": 26}}, "HSE06-D3(BJ) against r²SCAN+rVV10": {"on_each_member's_sign": {"agree": 22, "disagree": 0}, "on_each_pair's_order": {"agree": 198, "disagree": 2, "too_close_to_tell": 31}, "mean_difference": 0.0191, "mean_absolute_difference_as_percent_of_the_mean_size": 2.0, "mean_absolute_difference_in_changes_between_members_as_percent_of_their_mean_size": 12.4}, "rev-vdW-DF2 against r²SCAN+rVV10": {"on_each_member's_sign": {"agree": 22, "disagree": 0}, "on_each_pair's_order": {"agree": 195, "disagree": 7, "too_close_to_tell": 29}, "mean_difference": -0.142, "mean_absolute_difference_as_percent_of_the_mean_size": 7.5, "mean_absolute_difference_in_changes_between_members_as_percent_of_their_mean_size": 18.4}, "ωB97M-V against r²SCAN+rVV10": {"on_each_member's_sign": {"agree": 19, "disagree": 0}, "on_each_pair's_order": {"agree": 138, "disagree": 13, "too_close_to_tell": 20}, "mean_difference": 0.289, "mean_absolute_difference_as_percent_of_the_mean_size": 15.7, "mean_absolute_difference_in_changes_between_members_as_percent_of_their_mean_size": 46.7}, "RPBE against r²SCAN+rVV10": {"on_each_member's_sign": {"agree": 22, "disagree": 0}, "on_each_pair's_order": {"agree": 183, "disagree": 21, "too_close_to_tell": 27}, "mean_difference": 0.259, "mean_absolute_difference_as_percent_of_the_mean_size": 13.6, "mean_absolute_difference_in_changes_between_members_as_percent_of_their_mean_size": 55.9}, "CCSD(T) on a cluster against r²SCAN+rVV10": {"on_each_member's_sign": {"agree": 19, "disagree": 0}, "on_each_pair's_order": {"agree": 143, "disagree": 3, "too_close_to_tell": 25}, "mean_difference": 0.284, "mean_absolute_difference_as_percent_of_the_mean_size": 15.1, "mean_absolute_difference_in_changes_between_members_as_percent_of_their_mean_size": 33.0}, "ωB97M-V on a cluster against r²SCAN+rVV10": {"on_each_member's_sign": {"agree": 3, "disagree": 0}, "on_each_pair's_order": {"agree": 2, "disagree": 1}, "mean_difference": 0.327, "mean_absolute_difference_as_percent_of_the_mean_size": 16.2, "mean_absolute_difference_in_changes_between_members_as_percent_of_their_mean_size": 45.2}}}, {"quantity": "the saddle's energy from the gas, in eV", "methods_and_checks": [{"for": ["AsH₃(g) + H* → AsH₂* + H₂(g)", "BCl₃(g) + H* → BCl₂* + HCl(g)", "Ga(CH₃)₃(g) + H* → Ga(CH₃)₂* + CH₄(g)", "GaCl₃(g) + H* → GaCl₂* + HCl(g)", "GeCl₄(g) + H* → GeCl₃* + HCl(g)", "GeH₃SiH₃(g) + H* → GeH₃* + SiH₄(g)", "GeH₃SiH₃(g) + H* → SiH₃* + GeH₄(g)", "GeH₄(g) + H* → GeH₃* + H₂(g)", "Ge₂H₆(g) + H* → GeH₃* + GeH₄(g)", "PH₃(g) + H* → PH₂* + H₂(g)", "SiHCl₃(g) + H* → SiHCl₂* + HCl(g)", "SiH₂Cl₂(g) + H* → SiHCl₂* + H₂(g)", "SiH₂Cl₂(g) + H* → SiH₂Cl* + HCl(g)", "SiH₃CH₃(g) + H* → SiH₂CH₃* + H₂(g)", "SiH₄(g) + H* → SiH₃* + H₂(g)", "Si₂Cl₆(g) + H* → SiCl₃* + SiHCl₃(g)", "Si₂H₆(g) + H* → SiH₃* + SiH₄(g)", "Si₂H₆(g) + H* → Si₂H₅* + H₂(g)", "Si₃H₈(g) + H* → SiH₃* + Si₂H₆(g)", "Si₃H₈(g) + H* → Si₂H₅* + SiH₄(g)", "SnCl₄(g) + H* → SnCl₃* + HCl(g)", "SnH₄(g) + H* → SnH₃* + H₂(g)"], "about": "Plane-wave PAW DFT on slabs in the DFT code, with no zero-point terms. A learned potential proposed the structures, r²SCAN+rVV10 converged them, and any other method is a single point on those. This sort of step hasn't been checked against measurements. Where 17 of our saddles' energies from the gas were set against experiments, mostly for small molecules on silicon and metals, r²SCAN+rVV10 was off by 0.38 eV on average (70% of their mean size), and too low in 16. On the same structures the error was 0.30 eV (55%) in rev-vdW-DF2, 0.28 eV (51%) in RPBE. RPBE has no dispersion term, so can put a state that dispersion binds, as it does a large adsorbed molecule, far too high. The methods' agreement is therefore also counted without it. A value “on a cluster” is a hybrid's on the slab, corrected to the named method on a cluster that is cut from it, and so isn't independent of that hybrid's."}, {"for": ["BH₃(g) + H* → BH₂* + H₂(g)", "Si(SiH₃)₄(g) + H* → Si(SiH₃)₃* + SiH₄(g)", "SiCl₄(g) + H* → SiCl₃* + HCl(g)"], "about": "Plane-wave PAW DFT on slabs in the DFT code, with no zero-point terms. A learned potential proposed the structures, r²SCAN+rVV10 converged them, and any other method is a single point on those. This sort of step hasn't been checked against measurements. Where 17 of our saddles' energies from the gas were set against experiments, mostly for small molecules on silicon and metals, r²SCAN+rVV10 was off by 0.38 eV on average (70% of their mean size), and too low in 16. On the same structures the error was 0.30 eV (55%) in rev-vdW-DF2, 0.28 eV (51%) in RPBE. RPBE has no dispersion term, so can put a state that dispersion binds, as it does a large adsorbed molecule, far too high. The methods' agreement is therefore also counted without it."}], "members": [{"member": "AsH₃(g) + H* → AsH₂* + H₂(g)", "r²SCAN+rVV10": 1.73, "CCSD(T) on a cluster": 2.07, "HSE06-D3(BJ)": 1.7, "rev-vdW-DF2": 1.53, "RPBE": 1.95, "ωB97M-V": 2.15}, {"member": "BCl₃(g) + H* → BCl₂* + HCl(g)", "r²SCAN+rVV10": 1.41, "CCSD(T) on a cluster": 1.67, "HSE06-D3(BJ)": 1.33, "rev-vdW-DF2": 1.33, "RPBE": 2.09, "ωB97M-V": 1.7}, {"member": "BH₃(g) + H* → BH₂* + H₂(g)", "note": "No path was found."}, {"member": "Ga(CH₃)₃(g) + H* → Ga(CH₃)₂* + CH₄(g)", "r²SCAN+rVV10": 0.59, "CCSD(T) on a cluster": 0.85, "HSE06-D3(BJ)": 0.56, "rev-vdW-DF2": 0.6, "RPBE": 1.39, "ωB97M-V": 0.92}, {"member": "GaCl₃(g) + H* → GaCl₂* + HCl(g)", "r²SCAN+rVV10": 0.66, "CCSD(T) on a cluster": 0.95, "HSE06-D3(BJ)": 0.55, "rev-vdW-DF2": 0.65, "RPBE": 1.43, "ωB97M-V": 0.98}, {"member": "GeCl₄(g) + H* → GeCl₃* + HCl(g)", "r²SCAN+rVV10": 1.84, "HSE06-D3(BJ)": 1.8, "rev-vdW-DF2": 1.58, "RPBE": 2.6, "ωB97M-V on a cluster": 2.23}, {"member": "GeH₃SiH₃(g) + H* → GeH₃* + SiH₄(g)", "r²SCAN+rVV10": 1.22, "CCSD(T) on a cluster": 1.28, "HSE06-D3(BJ)": 1.14, "rev-vdW-DF2": 1.12, "RPBE": 1.58, "ωB97M-V": 1.24}, {"member": "GeH₃SiH₃(g) + H* → SiH₃* + GeH₄(g)", "r²SCAN+rVV10": 1.97, "CCSD(T) on a cluster": 2.3, "HSE06-D3(BJ)": 1.82, "rev-vdW-DF2": 1.77, "RPBE": 2.38, "ωB97M-V": 2.34}, {"member": "GeH₄(g) + H* → GeH₃* + H₂(g)", "note": "Only a part of the step has a saddle."}, {"member": "Ge₂H₆(g) + H* → GeH₃* + GeH₄(g)", "r²SCAN+rVV10": 1.26, "CCSD(T) on a cluster": 1.35, "HSE06-D3(BJ)": 1.19, "rev-vdW-DF2": 1.12, "RPBE": 1.56, "ωB97M-V": 1.35}, {"member": "PH₃(g) + H* → PH₂* + H₂(g)", "r²SCAN+rVV10": 1.95, "CCSD(T) on a cluster": 2.35, "HSE06-D3(BJ)": 1.92, "rev-vdW-DF2": 1.79, "RPBE": 2.29, "ωB97M-V": 2.38}, {"member": "Si(SiH₃)₄(g) + H* → Si(SiH₃)₃* + SiH₄(g)", "note": "No path was found."}, {"member": "SiCl₄(g) + H* → SiCl₃* + HCl(g)", "note": "No path was found."}, {"member": "SiHCl₃(g) + H* → SiHCl₂* + HCl(g)", "r²SCAN+rVV10": 1.93, "CCSD(T) on a cluster": 2.24, "HSE06-D3(BJ)": 1.79, "rev-vdW-DF2": 1.78, "RPBE": 2.63, "ωB97M-V": 2.23}, {"member": "SiH₂Cl₂(g) + H* → SiHCl₂* + H₂(g)", "r²SCAN+rVV10": 1.89, "CCSD(T) on a cluster": 2.25, "HSE06-D3(BJ)": 1.77, "rev-vdW-DF2": 1.83, "RPBE": 2.48, "ωB97M-V": 2.23}, {"member": "SiH₂Cl₂(g) + H* → SiH₂Cl* + HCl(g)", "r²SCAN+rVV10": 1.87, "CCSD(T) on a cluster": 2.18, "HSE06-D3(BJ)": 1.75, "rev-vdW-DF2": 1.74, "RPBE": 2.5, "ωB97M-V": 2.16}, {"member": "SiH₃CH₃(g) + H* → SiH₂CH₃* + H₂(g)", "r²SCAN+rVV10": 2.03, "CCSD(T) on a cluster": 2.33, "HSE06-D3(BJ)": 1.94, "rev-vdW-DF2": 1.94, "RPBE": 2.48, "ωB97M-V": 2.32}, {"member": "SiH₄(g) + H* → SiH₃* + H₂(g)", "note": "Its own record lists a doubt.", "r²SCAN+rVV10": 2.21, "CCSD(T) on a cluster": 2.38, "HSE06-D3(BJ)": 2.17, "rev-vdW-DF2": 2.09, "RPBE": 2.33, "ωB97M-V": 2.32}, {"member": "Si₂Cl₆(g) + H* → SiCl₃* + SiHCl₃(g)", "r²SCAN+rVV10": 2.06, "HSE06-D3(BJ)": 1.81, "rev-vdW-DF2": 1.78, "RPBE": 3.25, "ωB97M-V on a cluster": 2.02}, {"member": "Si₂H₆(g) + H* → SiH₃* + SiH₄(g)", "r²SCAN+rVV10": 1.5, "CCSD(T) on a cluster": 1.7, "HSE06-D3(BJ)": 1.39, "rev-vdW-DF2": 1.4, "RPBE": 1.86, "ωB97M-V": 1.64}, {"member": "Si₂H₆(g) + H* → Si₂H₅* + H₂(g)", "r²SCAN+rVV10": 1.88, "CCSD(T) on a cluster": 2.0, "HSE06-D3(BJ)": 1.78, "rev-vdW-DF2": 1.78, "RPBE": 2.21, "ωB97M-V": 1.91}, {"member": "Si₃H₈(g) + H* → SiH₃* + Si₂H₆(g)", "note": "Its own record lists a doubt.", "r²SCAN+rVV10": 1.81, "CCSD(T) on a cluster": 2.07, "HSE06-D3(BJ)": 1.64, "rev-vdW-DF2": 1.64, "RPBE": 2.48, "ωB97M-V": 2.08}, {"member": "Si₃H₈(g) + H* → Si₂H₅* + SiH₄(g)", "r²SCAN+rVV10": 1.43, "CCSD(T) on a cluster": 1.39, "HSE06-D3(BJ)": 1.17, "rev-vdW-DF2": 1.27, "RPBE": 1.99, "ωB97M-V": 1.27}, {"member": "SnCl₄(g) + H* → SnCl₃* + HCl(g)", "r²SCAN+rVV10": 1.15, "HSE06-D3(BJ)": 1.05, "rev-vdW-DF2": 1.04, "RPBE": 2.06, "ωB97M-V on a cluster": 1.43}, {"member": "SnH₄(g) + H* → SnH₃* + H₂(g)", "note": "Its own record lists a doubt.", "r²SCAN+rVV10": 1.56, "CCSD(T) on a cluster": 1.97, "HSE06-D3(BJ)": 1.53, "rev-vdW-DF2": 1.35, "RPBE": 1.89, "ωB97M-V": 2.13}], "agreement": {"margin": 0.03, "all methods but CCSD(T) on a cluster and RPBE and ωB97M-V on a cluster": {"on_each_member's_sign": {"agree": 21, "disagree": 0}, "on_each_pair's_order": {"agree": 163, "disagree": 18, "too_close_to_tell": 29}}, "all methods": {"on_each_member's_sign": {"agree": 21, "disagree": 0}, "on_each_pair's_order": {"agree": 135, "disagree": 52, "too_close_to_tell": 23}}, "HSE06-D3(BJ) against r²SCAN+rVV10": {"on_each_member's_sign": {"agree": 21, "disagree": 0}, "on_each_pair's_order": {"agree": 184, "disagree": 2, "too_close_to_tell": 24}, "mean_difference": -0.102, "mean_absolute_difference_as_percent_of_the_mean_size": 6.3, "mean_absolute_difference_in_changes_between_members_as_percent_of_their_mean_size": 14.7}, "rev-vdW-DF2 against r²SCAN+rVV10": {"on_each_member's_sign": {"agree": 21, "disagree": 0}, "on_each_pair's_order": {"agree": 185, "disagree": 5, "too_close_to_tell": 20}, "mean_difference": -0.134, "mean_absolute_difference_as_percent_of_the_mean_size": 8.4, "mean_absolute_difference_in_changes_between_members_as_percent_of_their_mean_size": 16.9}, "ωB97M-V against r²SCAN+rVV10": {"on_each_member's_sign": {"agree": 18, "disagree": 0}, "on_each_pair's_order": {"agree": 130, "disagree": 9, "too_close_to_tell": 14}, "mean_difference": 0.247, "mean_absolute_difference_as_percent_of_the_mean_size": 16.5, "mean_absolute_difference_in_changes_between_members_as_percent_of_their_mean_size": 39.9}, "RPBE against r²SCAN+rVV10": {"on_each_member's_sign": {"agree": 21, "disagree": 0}, "on_each_pair's_order": {"agree": 158, "disagree": 34, "too_close_to_tell": 18}, "mean_difference": 0.547, "mean_absolute_difference_as_percent_of_the_mean_size": 33.8, "mean_absolute_difference_in_changes_between_members_as_percent_of_their_mean_size": 60.5}, "CCSD(T) on a cluster against r²SCAN+rVV10": {"on_each_member's_sign": {"agree": 18, "disagree": 0}, "on_each_pair's_order": {"agree": 138, "disagree": 2, "too_close_to_tell": 13}, "mean_difference": 0.246, "mean_absolute_difference_as_percent_of_the_mean_size": 15.6, "mean_absolute_difference_in_changes_between_members_as_percent_of_their_mean_size": 27.9}, "ωB97M-V on a cluster against r²SCAN+rVV10": {"on_each_member's_sign": {"agree": 3, "disagree": 0}, "on_each_pair's_order": {"agree": 2, "disagree": 1}, "mean_difference": 0.21, "mean_absolute_difference_as_percent_of_the_mean_size": 14.1, "mean_absolute_difference_in_changes_between_members_as_percent_of_their_mean_size": 47.3}}}, {"quantity": "the adsorption energy, in eV", "methods_and_checks": [{"for": ["AsH₃(g) + H* → AsH₂* + H₂(g)", "BCl₃(g) + H* → BCl₂* + HCl(g)", "Ga(CH₃)₃(g) + H* → Ga(CH₃)₂* + CH₄(g)", "GaCl₃(g) + H* → GaCl₂* + HCl(g)", "GeCl₄(g) + H* → GeCl₃* + HCl(g)", "GeH₃SiH₃(g) + H* → GeH₃* + SiH₄(g)", "GeH₃SiH₃(g) + H* → SiH₃* + GeH₄(g)", "GeH₄(g) + H* → GeH₃* + H₂(g)", "Ge₂H₆(g) + H* → GeH₃* + GeH₄(g)", "PH₃(g) + H* → PH₂* + H₂(g)", "SiHCl₃(g) + H* → SiHCl₂* + HCl(g)", "SiH₂Cl₂(g) + H* → SiHCl₂* + H₂(g)", "SiH₂Cl₂(g) + H* → SiH₂Cl* + HCl(g)", "SiH₃CH₃(g) + H* → SiH₂CH₃* + H₂(g)", "SiH₄(g) + H* → SiH₃* + H₂(g)", "Si₂Cl₆(g) + H* → SiCl₃* + SiHCl₃(g)", "Si₂H₆(g) + H* → SiH₃* + SiH₄(g)", "Si₂H₆(g) + H* → Si₂H₅* + H₂(g)", "Si₃H₈(g) + H* → SiH₃* + Si₂H₆(g)", "Si₃H₈(g) + H* → Si₂H₅* + SiH₄(g)", "SnCl₄(g) + H* → SnCl₃* + HCl(g)", "SnH₄(g) + H* → SnH₃* + H₂(g)"], "about": "Plane-wave PAW DFT on slabs in the DFT code, with no zero-point terms. A learned potential proposed the structures, r²SCAN+rVV10 converged them, and any other method is a single point on those. This sort of step hasn't been checked against measurements. Where 17 of our saddles' energies from the gas were set against experiments, mostly for small molecules on silicon and metals, r²SCAN+rVV10 was off by 0.38 eV on average (70% of their mean size), and too low in 16. On the same structures the error was 0.30 eV (55%) in rev-vdW-DF2, 0.28 eV (51%) in RPBE. RPBE has no dispersion term, so can put a state that dispersion binds, as it does a large adsorbed molecule, far too high. The methods' agreement is therefore also counted without it. A value “on a cluster” is a hybrid's on the slab, corrected to the named method on a cluster that is cut from it, and so isn't independent of that hybrid's."}, {"for": ["Si(SiH₃)₄(g) + H* → Si(SiH₃)₃* + SiH₄(g)", "SiCl₄(g) + H* → SiCl₃* + HCl(g)"], "about": "Plane-wave PAW DFT on slabs in the DFT code, with no zero-point terms. A learned potential proposed the structures, r²SCAN+rVV10 converged them, and any other method is a single point on those. This sort of step hasn't been checked against measurements. Where 17 of our saddles' energies from the gas were set against experiments, mostly for small molecules on silicon and metals, r²SCAN+rVV10 was off by 0.38 eV on average (70% of their mean size), and too low in 16. On the same structures the error was 0.30 eV (55%) in rev-vdW-DF2, 0.28 eV (51%) in RPBE. RPBE has no dispersion term, so can put a state that dispersion binds, as it does a large adsorbed molecule, far too high. The methods' agreement is therefore also counted without it."}], "members": [{"member": "AsH₃(g) + H* → AsH₂* + H₂(g)", "r²SCAN+rVV10": -0.15, "CCSD(T) on a cluster": -0.18, "HSE06-D3(BJ)": -0.22, "rev-vdW-DF2": -0.14, "RPBE": 0.07, "ωB97M-V": -0.18}, {"member": "BCl₃(g) + H* → BCl₂* + HCl(g)", "r²SCAN+rVV10": -0.28, "CCSD(T) on a cluster": -0.32, "HSE06-D3(BJ)": -0.37, "rev-vdW-DF2": -0.27, "RPBE": 0.15, "ωB97M-V": -0.33}, {"member": "Ga(CH₃)₃(g) + H* → Ga(CH₃)₂* + CH₄(g)", "r²SCAN+rVV10": -0.43, "CCSD(T) on a cluster": -0.46, "HSE06-D3(BJ)": -0.54, "rev-vdW-DF2": -0.39, "RPBE": 0.23, "ωB97M-V": -0.45}, {"member": "GaCl₃(g) + H* → GaCl₂* + HCl(g)", "r²SCAN+rVV10": -0.71, "CCSD(T) on a cluster": -0.63, "HSE06-D3(BJ)": -0.82, "rev-vdW-DF2": -0.65, "RPBE": 0.05, "ωB97M-V": -0.64}, {"member": "GeCl₄(g) + H* → GeCl₃* + HCl(g)", "r²SCAN+rVV10": -0.31, "HSE06-D3(BJ)": -0.44, "rev-vdW-DF2": -0.29, "RPBE": 0.17, "ωB97M-V on a cluster": -0.41}, {"member": "GeH₃SiH₃(g) + H* → GeH₃* + SiH₄(g)", "r²SCAN+rVV10": -0.24, "CCSD(T) on a cluster": -0.31, "HSE06-D3(BJ)": -0.36, "rev-vdW-DF2": -0.23, "RPBE": 0.17, "ωB97M-V": -0.31}, {"member": "GeH₃SiH₃(g) + H* → SiH₃* + GeH₄(g)", "r²SCAN+rVV10": -0.22, "CCSD(T) on a cluster": -0.28, "HSE06-D3(BJ)": -0.36, "rev-vdW-DF2": -0.23, "RPBE": 0.15, "ωB97M-V": -0.29}, {"member": "GeH₄(g) + H* → GeH₃* + H₂(g)", "note": "Its own record lists a doubt.", "r²SCAN+rVV10": -0.14, "CCSD(T) on a cluster": -0.17, "HSE06-D3(BJ)": -0.22, "rev-vdW-DF2": -0.14, "RPBE": 0.08, "ωB97M-V": -0.17}, {"member": "Ge₂H₆(g) + H* → GeH₃* + GeH₄(g)", "r²SCAN+rVV10": -0.24, "CCSD(T) on a cluster": -0.31, "HSE06-D3(BJ)": -0.37, "rev-vdW-DF2": -0.23, "RPBE": 0.17, "ωB97M-V": -0.31}, {"member": "PH₃(g) + H* → PH₂* + H₂(g)", "r²SCAN+rVV10": -0.15, "CCSD(T) on a cluster": -0.17, "HSE06-D3(BJ)": -0.21, "rev-vdW-DF2": -0.15, "RPBE": 0.07, "ωB97M-V": -0.18}, {"member": "Si(SiH₃)₄(g) + H* → Si(SiH₃)₃* + SiH₄(g)", "r²SCAN+rVV10": -0.34, "HSE06-D3(BJ)": -0.56, "rev-vdW-DF2": -0.37, "RPBE": 0.24, "ωB97M-V": -0.45}, {"member": "SiCl₄(g) + H* → SiCl₃* + HCl(g)", "r²SCAN+rVV10": -0.29, "HSE06-D3(BJ)": -0.42, "rev-vdW-DF2": -0.29, "RPBE": 0.15, "ωB97M-V": -0.35}, {"member": "SiHCl₃(g) + H* → SiHCl₂* + HCl(g)", "r²SCAN+rVV10": -0.27, "CCSD(T) on a cluster": -0.31, "HSE06-D3(BJ)": -0.39, "rev-vdW-DF2": -0.26, "RPBE": 0.15, "ωB97M-V": -0.32}, {"member": "SiH₂Cl₂(g) + H* → SiHCl₂* + H₂(g)", "r²SCAN+rVV10": -0.23, "CCSD(T) on a cluster": -0.27, "HSE06-D3(BJ)": -0.33, "rev-vdW-DF2": -0.22, "RPBE": 0.13, "ωB97M-V": -0.28}, {"member": "SiH₂Cl₂(g) + H* → SiH₂Cl* + HCl(g)", "r²SCAN+rVV10": -0.26, "CCSD(T) on a cluster": -0.3, "HSE06-D3(BJ)": -0.37, "rev-vdW-DF2": -0.25, "RPBE": 0.15, "ωB97M-V": -0.31}, {"member": "SiH₃CH₃(g) + H* → SiH₂CH₃* + H₂(g)", "r²SCAN+rVV10": -0.19, "CCSD(T) on a cluster": -0.24, "HSE06-D3(BJ)": -0.28, "rev-vdW-DF2": -0.19, "RPBE": 0.11, "ωB97M-V": -0.24}, {"member": "SiH₄(g) + H* → SiH₃* + H₂(g)", "note": "Its own record lists a doubt.", "r²SCAN+rVV10": -0.13, "CCSD(T) on a cluster": -0.16, "HSE06-D3(BJ)": -0.2, "rev-vdW-DF2": -0.13, "RPBE": 0.07, "ωB97M-V": -0.17}, {"member": "Si₂Cl₆(g) + H* → SiCl₃* + SiHCl₃(g)", "r²SCAN+rVV10": -0.36, "HSE06-D3(BJ)": -0.52, "rev-vdW-DF2": -0.35, "RPBE": 0.21, "ωB97M-V on a cluster": -0.48}, {"member": "Si₂H₆(g) + H* → SiH₃* + SiH₄(g)", "r²SCAN+rVV10": -0.23, "CCSD(T) on a cluster": -0.3, "HSE06-D3(BJ)": -0.36, "rev-vdW-DF2": -0.24, "RPBE": 0.15, "ωB97M-V": -0.3}, {"member": "Si₂H₆(g) + H* → Si₂H₅* + H₂(g)", "r²SCAN+rVV10": -0.22, "CCSD(T) on a cluster": -0.28, "HSE06-D3(BJ)": -0.34, "rev-vdW-DF2": -0.23, "RPBE": 0.13, "ωB97M-V": -0.29}, {"member": "Si₃H₈(g) + H* → SiH₃* + Si₂H₆(g)", "note": "Its own record lists a doubt.", "r²SCAN+rVV10": -0.34, "CCSD(T) on a cluster": -0.44, "HSE06-D3(BJ)": -0.51, "rev-vdW-DF2": -0.35, "RPBE": 0.23, "ωB97M-V": -0.44}, {"member": "Si₃H₈(g) + H* → Si₂H₅* + SiH₄(g)", "r²SCAN+rVV10": -0.33, "CCSD(T) on a cluster": -0.44, "HSE06-D3(BJ)": -0.51, "rev-vdW-DF2": -0.34, "RPBE": 0.23, "ωB97M-V": -0.43}, {"member": "SnCl₄(g) + H* → SnCl₃* + HCl(g)", "r²SCAN+rVV10": -0.34, "HSE06-D3(BJ)": -0.5, "rev-vdW-DF2": -0.32, "RPBE": 0.2, "ωB97M-V on a cluster": -0.46}, {"member": "SnH₄(g) + H* → SnH₃* + H₂(g)", "note": "Its own record lists a doubt.", "r²SCAN+rVV10": -0.18, "CCSD(T) on a cluster": -0.23, "HSE06-D3(BJ)": -0.27, "rev-vdW-DF2": -0.17, "RPBE": 0.09, "ωB97M-V": -0.23}], "agreement": {"margin": 0.03, "all methods but CCSD(T) on a cluster and RPBE and ωB97M-V on a cluster": {"on_each_member's_sign": {"agree": 24, "disagree": 0}, "on_each_pair's_order": {"agree": 204, "disagree": 0, "too_close_to_tell": 72}}, "all methods": {"on_each_member's_sign": {"agree": 0, "disagree": 24}, "on_each_pair's_order": {"agree": 19, "disagree": 171, "too_close_to_tell": 86}}, "HSE06-D3(BJ) against r²SCAN+rVV10": {"on_each_member's_sign": {"agree": 24, "disagree": 0}, "on_each_pair's_order": {"agree": 209, "disagree": 0, "too_close_to_tell": 67}, "mean_difference": -0.12, "mean_absolute_difference_as_percent_of_the_mean_size": 43.9, "mean_absolute_difference_in_changes_between_members_as_percent_of_their_mean_size": 35.3}, "rev-vdW-DF2 against r²SCAN+rVV10": {"on_each_member's_sign": {"agree": 24, "disagree": 0}, "on_each_pair's_order": {"agree": 211, "disagree": 0, "too_close_to_tell": 65}, "mean_difference": 0.00625, "mean_absolute_difference_as_percent_of_the_mean_size": 4.7, "mean_absolute_difference_in_changes_between_members_as_percent_of_their_mean_size": 15.1}, "ωB97M-V against r²SCAN+rVV10": {"on_each_member's_sign": {"agree": 21, "disagree": 0}, "on_each_pair's_order": {"agree": 158, "disagree": 0, "too_close_to_tell": 52}, "mean_difference": -0.0524, "mean_absolute_difference_as_percent_of_the_mean_size": 22.3, "mean_absolute_difference_in_changes_between_members_as_percent_of_their_mean_size": 29.8}, "RPBE against r²SCAN+rVV10": {"on_each_member's_sign": {"agree": 0, "disagree": 24}, "on_each_pair's_order": {"agree": 19, "disagree": 164, "too_close_to_tell": 93}, "mean_difference": 0.422, "mean_absolute_difference_as_percent_of_the_mean_size": 154.0, "mean_absolute_difference_in_changes_between_members_as_percent_of_their_mean_size": 138.3}, "CCSD(T) on a cluster against r²SCAN+rVV10": {"on_each_member's_sign": {"agree": 19, "disagree": 0}, "on_each_pair's_order": {"agree": 124, "disagree": 0, "too_close_to_tell": 47}, "mean_difference": -0.0453, "mean_absolute_difference_as_percent_of_the_mean_size": 20.6, "mean_absolute_difference_in_changes_between_members_as_percent_of_their_mean_size": 30.0}, "ωB97M-V on a cluster against r²SCAN+rVV10": {"on_each_member's_sign": {"agree": 3, "disagree": 0}, "on_each_pair's_order": {"agree": 1, "disagree": 0, "too_close_to_tell": 2}, "mean_difference": -0.113, "mean_absolute_difference_as_percent_of_the_mean_size": 33.7, "mean_absolute_difference_in_changes_between_members_as_percent_of_their_mean_size": 40.0}}}, {"quantity": "the reaction energy, in eV", "methods_and_checks": [{"for": ["AsH₃(g) + H* → AsH₂* + H₂(g)", "BCl₃(g) + H* → BCl₂* + HCl(g)", "Ga(CH₃)₃(g) + H* → Ga(CH₃)₂* + CH₄(g)", "GaCl₃(g) + H* → GaCl₂* + HCl(g)", "GeCl₄(g) + H* → GeCl₃* + HCl(g)", "GeH₃SiH₃(g) + H* → GeH₃* + SiH₄(g)", "GeH₃SiH₃(g) + H* → SiH₃* + GeH₄(g)", "GeH₄(g) + H* → GeH₃* + H₂(g)", "Ge₂H₆(g) + H* → GeH₃* + GeH₄(g)", "PH₃(g) + H* → PH₂* + H₂(g)", "SiHCl₃(g) + H* → SiHCl₂* + HCl(g)", "SiH₂Cl₂(g) + H* → SiHCl₂* + H₂(g)", "SiH₂Cl₂(g) + H* → SiH₂Cl* + HCl(g)", "SiH₃CH₃(g) + H* → SiH₂CH₃* + H₂(g)", "SiH₄(g) + H* → SiH₃* + H₂(g)", "Si₂Cl₆(g) + H* → SiCl₃* + SiHCl₃(g)", "Si₂H₆(g) + H* → SiH₃* + SiH₄(g)", "Si₂H₆(g) + H* → Si₂H₅* + H₂(g)", "Si₃H₈(g) + H* → SiH₃* + Si₂H₆(g)", "Si₃H₈(g) + H* → Si₂H₅* + SiH₄(g)", "SnCl₄(g) + H* → SnCl₃* + HCl(g)", "SnH₄(g) + H* → SnH₃* + H₂(g)"], "about": "Plane-wave PAW DFT on slabs in the DFT code, with no zero-point terms. A learned potential proposed the structures, r²SCAN+rVV10 converged them, and any other method is a single point on those. This sort of step hasn't been checked against measurements. Where 17 of our saddles' energies from the gas were set against experiments, mostly for small molecules on silicon and metals, r²SCAN+rVV10 was off by 0.38 eV on average (70% of their mean size), and too low in 16. On the same structures the error was 0.30 eV (55%) in rev-vdW-DF2, 0.28 eV (51%) in RPBE. RPBE has no dispersion term, so can put a state that dispersion binds, as it does a large adsorbed molecule, far too high. The methods' agreement is therefore also counted without it. A value “on a cluster” is a hybrid's on the slab, corrected to the named method on a cluster that is cut from it, and so isn't independent of that hybrid's."}, {"for": ["BH₃(g) + H* → BH₂* + H₂(g)", "Si(SiH₃)₄(g) + H* → Si(SiH₃)₃* + SiH₄(g)", "SiCl₄(g) + H* → SiCl₃* + HCl(g)"], "about": "Plane-wave PAW DFT on slabs in the DFT code, with no zero-point terms. A learned potential proposed the structures, r²SCAN+rVV10 converged them, and any other method is a single point on those. This sort of step hasn't been checked against measurements. Where 17 of our saddles' energies from the gas were set against experiments, mostly for small molecules on silicon and metals, r²SCAN+rVV10 was off by 0.38 eV on average (70% of their mean size), and too low in 16. On the same structures the error was 0.30 eV (55%) in rev-vdW-DF2, 0.28 eV (51%) in RPBE. RPBE has no dispersion term, so can put a state that dispersion binds, as it does a large adsorbed molecule, far too high. The methods' agreement is therefore also counted without it."}], "members": [{"member": "AsH₃(g) + H* → AsH₂* + H₂(g)", "r²SCAN+rVV10": -0.49, "CCSD(T) on a cluster": -0.49, "HSE06-D3(BJ)": -0.6, "rev-vdW-DF2": -0.52, "RPBE": -0.19, "ωB97M-V": -0.44}, {"member": "BCl₃(g) + H* → BCl₂* + HCl(g)", "r²SCAN+rVV10": 0.67, "HSE06-D3(BJ)": 0.53, "rev-vdW-DF2": 0.65, "RPBE": 1.0, "ωB97M-V": 0.62}, {"member": "BH₃(g) + H* → BH₂* + H₂(g)", "r²SCAN+rVV10": -0.11, "HSE06-D3(BJ)": -0.06, "rev-vdW-DF2": -0.32, "RPBE": -0.08, "ωB97M-V": 0.29}, {"member": "Ga(CH₃)₃(g) + H* → Ga(CH₃)₂* + CH₄(g)", "r²SCAN+rVV10": -1.07, "CCSD(T) on a cluster": -1.08, "HSE06-D3(BJ)": -1.2, "rev-vdW-DF2": -1.07, "RPBE": -0.69, "ωB97M-V": -1.02}, {"member": "GaCl₃(g) + H* → GaCl₂* + HCl(g)", "r²SCAN+rVV10": 0.08, "CCSD(T) on a cluster": 0.03, "HSE06-D3(BJ)": -0.13, "rev-vdW-DF2": -0.01, "RPBE": 0.38, "ωB97M-V": 0.07}, {"member": "GeCl₄(g) + H* → GeCl₃* + HCl(g)", "r²SCAN+rVV10": -0.17, "HSE06-D3(BJ)": -0.42, "rev-vdW-DF2": -0.28, "RPBE": 0.22, "ωB97M-V on a cluster": -0.3}, {"member": "GeH₃SiH₃(g) + H* → GeH₃* + SiH₄(g)", "r²SCAN+rVV10": -0.36, "CCSD(T) on a cluster": -0.43, "HSE06-D3(BJ)": -0.46, "rev-vdW-DF2": -0.37, "RPBE": -0.07, "ωB97M-V": -0.41}, {"member": "GeH₃SiH₃(g) + H* → SiH₃* + GeH₄(g)", "r²SCAN+rVV10": -0.21, "CCSD(T) on a cluster": -0.27, "HSE06-D3(BJ)": -0.31, "rev-vdW-DF2": -0.22, "RPBE": 0.06, "ωB97M-V": -0.25}, {"member": "GeH₄(g) + H* → GeH₃* + H₂(g)", "note": "Its own record lists a doubt.", "r²SCAN+rVV10": -0.37, "CCSD(T) on a cluster": -0.39, "HSE06-D3(BJ)": -0.48, "rev-vdW-DF2": -0.4, "RPBE": -0.08, "ωB97M-V": -0.34}, {"member": "Ge₂H₆(g) + H* → GeH₃* + GeH₄(g)", "r²SCAN+rVV10": -0.22, "CCSD(T) on a cluster": -0.27, "HSE06-D3(BJ)": -0.33, "rev-vdW-DF2": -0.23, "RPBE": 0.05, "ωB97M-V": -0.25}, {"member": "PH₃(g) + H* → PH₂* + H₂(g)", "r²SCAN+rVV10": -0.3, "CCSD(T) on a cluster": -0.28, "HSE06-D3(BJ)": -0.38, "rev-vdW-DF2": -0.33, "RPBE": -0.01, "ωB97M-V": -0.24}, {"member": "Si(SiH₃)₄(g) + H* → Si(SiH₃)₃* + SiH₄(g)", "r²SCAN+rVV10": -0.42, "HSE06-D3(BJ)": -0.65, "rev-vdW-DF2": -0.45, "RPBE": 0.34, "ωB97M-V": -0.56}, {"member": "SiCl₄(g) + H* → SiCl₃* + HCl(g)", "r²SCAN+rVV10": 0.57, "HSE06-D3(BJ)": 0.28, "rev-vdW-DF2": 0.46, "RPBE": 0.94, "ωB97M-V": 0.52}, {"member": "SiHCl₃(g) + H* → SiHCl₂* + HCl(g)", "r²SCAN+rVV10": 0.52, "HSE06-D3(BJ)": 0.28, "rev-vdW-DF2": 0.45, "RPBE": 0.87, "ωB97M-V": 0.48}, {"member": "SiH₂Cl₂(g) + H* → SiHCl₂* + H₂(g)", "r²SCAN+rVV10": -0.35, "CCSD(T) on a cluster": -0.36, "HSE06-D3(BJ)": -0.5, "rev-vdW-DF2": -0.38, "RPBE": 0.16, "ωB97M-V": -0.33}, {"member": "SiH₂Cl₂(g) + H* → SiH₂Cl* + HCl(g)", "r²SCAN+rVV10": 0.58, "CCSD(T) on a cluster": 0.5, "HSE06-D3(BJ)": 0.36, "rev-vdW-DF2": 0.52, "RPBE": 0.85, "ωB97M-V": 0.55}, {"member": "SiH₃CH₃(g) + H* → SiH₂CH₃* + H₂(g)", "r²SCAN+rVV10": -0.28, "CCSD(T) on a cluster": -0.3, "HSE06-D3(BJ)": -0.4, "rev-vdW-DF2": -0.31, "RPBE": 0.1, "ωB97M-V": -0.25}, {"member": "SiH₄(g) + H* → SiH₃* + H₂(g)", "note": "Its own record lists a doubt.", "r²SCAN+rVV10": -0.23, "CCSD(T) on a cluster": -0.22, "HSE06-D3(BJ)": -0.33, "rev-vdW-DF2": -0.25, "RPBE": 0.05, "ωB97M-V": -0.18}, {"member": "Si₂Cl₆(g) + H* → SiCl₃* + SiHCl₃(g)", "r²SCAN+rVV10": -0.37, "HSE06-D3(BJ)": -0.53, "rev-vdW-DF2": -0.36, "RPBE": 0.06, "ωB97M-V on a cluster": -0.55}, {"member": "Si₂H₆(g) + H* → SiH₃* + SiH₄(g)", "r²SCAN+rVV10": -0.35, "CCSD(T) on a cluster": -0.43, "HSE06-D3(BJ)": -0.44, "rev-vdW-DF2": -0.36, "RPBE": -0.06, "ωB97M-V": -0.42}, {"member": "Si₂H₆(g) + H* → Si₂H₅* + H₂(g)", "r²SCAN+rVV10": -0.38, "CCSD(T) on a cluster": -0.41, "HSE06-D3(BJ)": -0.54, "rev-vdW-DF2": -0.41, "RPBE": 0.06, "ωB97M-V": -0.36}, {"member": "Si₃H₈(g) + H* → SiH₃* + Si₂H₆(g)", "note": "Its own record lists a doubt.", "r²SCAN+rVV10": -0.28, "CCSD(T) on a cluster": -0.35, "HSE06-D3(BJ)": -0.37, "rev-vdW-DF2": -0.3, "RPBE": -0.04, "ωB97M-V": -0.34}, {"member": "Si₃H₈(g) + H* → Si₂H₅* + SiH₄(g)", "r²SCAN+rVV10": -0.44, "CCSD(T) on a cluster": -0.55, "HSE06-D3(BJ)": -0.58, "rev-vdW-DF2": -0.46, "RPBE": -0.03, "ωB97M-V": -0.54}, {"member": "SnCl₄(g) + H* → SnCl₃* + HCl(g)", "r²SCAN+rVV10": -0.37, "HSE06-D3(BJ)": -0.63, "rev-vdW-DF2": -0.46, "RPBE": 0.11}, {"member": "SnH₄(g) + H* → SnH₃* + H₂(g)", "note": "Its own record lists a doubt.", "r²SCAN+rVV10": -0.61, "HSE06-D3(BJ)": -0.74, "rev-vdW-DF2": -0.63, "RPBE": -0.26, "ωB97M-V": -0.58}], "agreement": {"margin": 0.03, "all methods but CCSD(T) on a cluster and RPBE and ωB97M-V on a cluster": {"on_each_member's_sign": {"agree": 23, "disagree": 2}, "on_each_pair's_order": {"agree": 238, "disagree": 19, "too_close_to_tell": 43}}, "all methods": {"on_each_member's_sign": {"agree": 11, "disagree": 12, "too_close_to_tell": 2}, "on_each_pair's_order": {"agree": 188, "disagree": 72, "too_close_to_tell": 40}}, "HSE06-D3(BJ) against r²SCAN+rVV10": {"on_each_member's_sign": {"agree": 24, "disagree": 1}, "on_each_pair's_order": {"agree": 257, "disagree": 8, "too_close_to_tell": 35}, "mean_difference": -0.147, "mean_absolute_difference_as_percent_of_the_mean_size": 38.5, "mean_absolute_difference_in_changes_between_members_as_percent_of_their_mean_size": 19.5}, "rev-vdW-DF2 against r²SCAN+rVV10": {"on_each_member's_sign": {"agree": 24, "disagree": 0, "too_close_to_tell": 1}, "on_each_pair's_order": {"agree": 254, "disagree": 6, "too_close_to_tell": 40}, "mean_difference": -0.0432, "mean_absolute_difference_as_percent_of_the_mean_size": 11.2, "mean_absolute_difference_in_changes_between_members_as_percent_of_their_mean_size": 11.3}, "ωB97M-V against r²SCAN+rVV10": {"on_each_member's_sign": {"agree": 21, "disagree": 1}, "on_each_pair's_order": {"agree": 200, "disagree": 3, "too_close_to_tell": 28}, "mean_difference": 0.00318, "mean_absolute_difference_as_percent_of_the_mean_size": 15.9, "mean_absolute_difference_in_changes_between_members_as_percent_of_their_mean_size": 21.0}, "RPBE against r²SCAN+rVV10": {"on_each_member's_sign": {"agree": 13, "disagree": 10, "too_close_to_tell": 2}, "on_each_pair's_order": {"agree": 208, "disagree": 47, "too_close_to_tell": 45}, "mean_difference": 0.348, "mean_absolute_difference_as_percent_of_the_mean_size": 88.8, "mean_absolute_difference_in_changes_between_members_as_percent_of_their_mean_size": 31.1}, "CCSD(T) on a cluster against r²SCAN+rVV10": {"on_each_member's_sign": {"agree": 15, "disagree": 0, "too_close_to_tell": 1}, "on_each_pair's_order": {"agree": 98, "disagree": 1, "too_close_to_tell": 21}, "mean_difference": -0.0394, "mean_absolute_difference_as_percent_of_the_mean_size": 11.5, "mean_absolute_difference_in_changes_between_members_as_percent_of_their_mean_size": 14.0}, "ωB97M-V on a cluster against r²SCAN+rVV10": {"on_each_member's_sign": {"agree": 2, "disagree": 0}, "on_each_pair's_order": {"agree": 1, "disagree": 0}, "mean_difference": -0.155, "mean_absolute_difference_as_percent_of_the_mean_size": 57.4, "mean_absolute_difference_in_changes_between_members_as_percent_of_their_mean_size": 25.0}}}]}